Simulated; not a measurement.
{"formula": "HfTiCSe", "space_group": "P6_3mc", "property": "plasma frequency and Fermi velocity", "method": {"name": "r²SCAN", "program": "The DFT code and BoltzTraP2 26.3.1", "known_error": "In our tests on 28 metals, its plasma frequencies missed the measured ones by 13% in the median and were mostly too high, most of all in the magnets Fe and FeSn, at 1.7 and 2.6 times the measured."}, "notes": ["BoltzTraP2 interpolated the bands from 375 irreducible k-points. The sums over the Fermi surface are at 300 K, without spin–orbit coupling. The plasma frequency is Drude's, unscreened. All electrons are taken to have one mean free path λ, which isn't calculated. Correlations that make electrons heavier are left out."], "values": {"plasma_frequency_eV": 2.78, "rms_fermi_velocity_1e5_m_per_s": 4.26, "resistivity_times_mean_free_path_1e-16_ohm_m2": 32.2, "lowest_plasma_frequency_eV": 2.44, "highest_plasma_frequency_eV": 2.94, "resistivity_times_mean_free_path_along_best_axis_1e-16_ohm_m2": 27.9, "resistivity_times_mean_free_path_along_worst_axis_1e-16_ohm_m2": 46.4}, "structure": {"cell": {"a": 3.362, "c": 12.003}, "sites": [["Hf", "2b", "1/3", "2/3", 0], ["Ti", "2b", "1/3", "2/3", 0.3121], ["C", "2a", 0, 0, 0.401], ["Se", "2b", "1/3", "2/3", 0.6618]], "relaxed_in": "r²SCAN", "starting_structure": "a calculated one from the Open Quantum Materials Database"}, "ground_state": {"method": "r²SCAN", "program": "dft", "energy_above_hull_meV_per_atom": 12, "magnetic_order": "none"}, "notes_on_the_results": {"notes": ["The plasma frequency is 2.94 eV in the ab plane and 2.44 along c, with a root mean square of 2.78. On their own k-mesh, these sums have 0.24 states per eV and atom at the Fermi level.", "The resistivity times λ is 27.9 × 10⁻¹⁶ Ω m² in the ab plane and 46.4 along c, with a harmonic mean of 32.2."]}, "run_times": {"this_property": ["r²SCAN single point with band energies, 2 runs (8 atoms, 576 k-points): 23 s (bands at 72 k-points) and 31 s (bands at 168 k-points) on 4 vCPUs (AMD EPYC).", "r²SCAN single point with band energies, 3 runs (8 atoms, 576 k-points): from 16 s to 21 s (both of those: bands at 320 k-points) on 16 vCPUs (AMD EPYC), summing to 53 s.", "BoltzTraP2, band interpolation and Boltzmann transport, 3 runs (8 atoms, 5 bands): from 5 s (72 irreducible k-points) to 6 s (375 irreducible k-points) on 4 vCPUs (AMD EPYC), summing to 17 s.", "Together these used 19 vCPU-minutes."]}}